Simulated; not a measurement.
{"series": "Core levels after adsorption of compounds of W on amorphous Al₂O₃ with 7.2 OH per nm²", "what_changes": "the ligands", "about": "These values are gathered from the members' own records, and the series may have further members that aren't given here. A pair of members is compared in the methods that have both. The methods disagree on it if two put it in opposite orders, each by more than any stated margin, and it's otherwise too close to tell if one is within that margin. Signs are counted likewise. A percentage is null where the mean size is within the margin. Agreement between methods doesn't show that they're right.", "quantities": [{"quantity": "W 4f7/2 binding energy from the clean face's vacuum level, in eV", "methods_and_checks": ["Plane-wave PAW DFT in VASP 6.6.1, as the difference of total energies with and without a core hole, corrected on a surface for the hole's periodic images. Each functional takes the same structure, which r²SCAN+rVV10 in our DFT code relaxed, mostly from a learned potential's proposal. Each element's binding energies are tied to one measured line, so the functionals' agreement on their size shows little, and it's their changes between members that test them. The runs have a frozen core, and on our test molecules r²SCAN's 2p shifts of Al, Si, P and S were on average 6 to 7% larger than all-electron PySCF's, by up to 0.6 eV, and some metals' were off by as large a share or more. A small shift whose initial- and final-state parts nearly cancel can be off by a larger one. A member with unlike atoms of an element gives the sort that its note names. Unless the quantity names an element, that atom can be of another element from one member to the next, as the one that binds comes first. Outside metals each face has its own zero, its vacuum level, so a change of binding energy between faces includes that of their potentials, and spectra wouldn't show it as it stands. Members can differ in their site and coverage, and their own records have the known errors."], "members": [{"member": "WOCl4", "note": "4f7/2 of W in WOCl4, bonded to O and 4 Cl, and to O of the surface; its own record has a doubt; its sort is unchecked against measurements. Its energy was slow to settle, probably as electrons drifted into a level that the hole pulls down, so every functional's value may include some or all of that transfer. Its values, but for PBEsol's, are from a second start, which stops sooner, with less transfer of electrons, and where a transfer is real the first may be the better.", "HSE06": 41.36, "PBEsol": 40.43}, {"member": "WF6", "note": "4f7/2 of W in WF6, bonded to 6 F, and to O of the surface; its own record has a doubt; its sort is unchecked against measurements. Its energy was slow to settle, probably as electrons drifted into a level that the hole pulls down, so every functional's value may include some or all of that transfer.", "r²SCAN": 41.81, "HSE06": 42.31, "PBEsol": 41.21}, {"member": "W(CO)6", "note": "4f7/2 of W in W(CO)6 (which has no bond to the surface), bonded to 6 C; its sort is unchecked against measurements", "r²SCAN": 37.18, "HSE06": 36.92, "PBEsol": 37.07}, {"member": "W(NtBu)2(NMe2)2", "note": "4f7/2 of W in W(NtBu)2(NMe2)2, bonded to 4 N, and to O of the surface; its sort is unchecked against measurements", "r²SCAN": 38.63, "HSE06": 38.81, "PBEsol": 38.33}]}, {"quantity": "shift of the named atom's line from the free molecule's, in eV", "methods_and_checks": ["Plane-wave PAW DFT in VASP 6.6.1, as the difference of total energies with and without a core hole, corrected on a surface for the hole's periodic images. Each functional takes the same structure, which r²SCAN+rVV10 in our DFT code relaxed, mostly from a learned potential's proposal. Each element's binding energies are tied to one measured line, so the functionals' agreement on their size shows little, and it's their changes between members that test them. The runs have a frozen core, and on our test molecules r²SCAN's 2p shifts of Al, Si, P and S were on average 6 to 7% larger than all-electron PySCF's, by up to 0.6 eV, and some metals' were off by as large a share or more. A small shift whose initial- and final-state parts nearly cancel can be off by a larger one. A member with unlike atoms of an element gives the sort that its note names. Unless the quantity names an element, that atom can be of another element from one member to the next, as the one that binds comes first. Outside metals each face has its own zero, its vacuum level, so a change of binding energy between faces includes that of their potentials, and spectra wouldn't show it as it stands. Members can differ in their site and coverage, and their own records have the known errors."], "members": [{"member": "WOCl4", "note": "4f7/2 of W in WOCl4, bonded to O and 4 Cl, and to O of the surface; counted from free WOCl4's W bonded to O and 4 Cl; its own record has a doubt; its sort is unchecked against measurements. Its energy was slow to settle, probably as electrons drifted into a level that the hole pulls down, so every functional's value may include some or all of that transfer. Its values, but for PBEsol's, are from a second start, which stops sooner, with less transfer of electrons, and where a transfer is real the first may be the better.", "HSE06": -1.81, "PBEsol": -1.98}, {"member": "WF6", "note": "4f7/2 of W in WF6, bonded to 6 F, and to O of the surface; counted from free WF6's W bonded to 6 F; its own record has a doubt; its sort is unchecked against measurements. Its energy was slow to settle, probably as electrons drifted into a level that the hole pulls down, so every functional's value may include some or all of that transfer.", "r²SCAN": -4.06, "HSE06": -4.13, "PBEsol": -3.97}, {"member": "W(NtBu)2(NMe2)2", "note": "4f7/2 of W in W(NtBu)2(NMe2)2, bonded to 4 N, and to O of the surface; counted from free W(NtBu)2(NMe2)2's W bonded to 4 N; its sort is unchecked against measurements", "r²SCAN": 0.49, "HSE06": 0.5, "PBEsol": 0.47}]}, {"quantity": "O 1s binding energy from the clean face's vacuum level, in eV", "methods_and_checks": ["Plane-wave PAW DFT in VASP 6.6.1, as the difference of total energies with and without a core hole, corrected on a surface for the hole's periodic images. Each functional takes the same structure, which r²SCAN+rVV10 in our DFT code relaxed, mostly from a learned potential's proposal. Each element's binding energies are tied to one measured line, so the functionals' agreement on their size shows little, and it's their changes between members that test them. The runs have a frozen core, and on our test molecules r²SCAN's 2p shifts of Al, Si, P and S were on average 6 to 7% larger than all-electron PySCF's, by up to 0.6 eV, and some metals' were off by as large a share or more. A small shift whose initial- and final-state parts nearly cancel can be off by a larger one. A member with unlike atoms of an element gives the sort that its note names. Unless the quantity names an element, that atom can be of another element from one member to the next, as the one that binds comes first. Outside metals each face has its own zero, its vacuum level, so a change of binding energy between faces includes that of their potentials, and spectra wouldn't show it as it stands. Members can differ in their site and coverage, and their own records have the known errors."], "members": [{"member": "WOCl4", "note": "1s of O in WOCl4, bonded to W; its own record has a doubt; its sort is unchecked against measurements. Its energy was slow to settle, probably as electrons drifted into a level that the hole pulls down, so every functional's value may include some or all of that transfer.", "HSE06": 536.73, "PBEsol": 536.53}, {"member": "W(CO)6", "note": "1s of O in W(CO)6 (which has no bond to the surface), bonded to C; its sort is unchecked against measurements", "r²SCAN": 538.91, "HSE06": 538.93, "PBEsol": 538.84}]}, {"quantity": "shift from the substrate's own line, of a surface atom that the species has changed, in eV", "methods_and_checks": ["Plane-wave PAW DFT in VASP 6.6.1, as the difference of total energies with and without a core hole, corrected on a surface for the hole's periodic images. Each functional takes the same structure, which r²SCAN+rVV10 in our DFT code relaxed, mostly from a learned potential's proposal. Each element's binding energies are tied to one measured line, so the functionals' agreement on their size shows little, and it's their changes between members that test them. The runs have a frozen core, and on our test molecules r²SCAN's 2p shifts of Al, Si, P and S were on average 6 to 7% larger than all-electron PySCF's, by up to 0.6 eV, and some metals' were off by as large a share or more. A small shift whose initial- and final-state parts nearly cancel can be off by a larger one. A member with unlike atoms of an element gives the sort that its note names. Unless the quantity names an element, that atom can be of another element from one member to the next, as the one that binds comes first. Outside metals each face has its own zero, its vacuum level, so a change of binding energy between faces includes that of their potentials, and spectra wouldn't show it as it stands. Members can differ in their site and coverage, and their own records have the known errors."], "members": [{"member": "WOCl4", "note": "1s of surface O bonded to H and Al, and to W of the species; its sort is unchecked against measurements", "r²SCAN": 1.19, "HSE06": 1.25, "PBEsol": 1.1}, {"member": "WF6", "note": "2p3/2 of surface Al bonded to 5 O, and to F of the species; its sort is unchecked against measurements", "r²SCAN": -0.3, "HSE06": -0.31, "PBEsol": -0.3}, {"member": "W(CO)6", "note": "1s of surface O bonded to H and 2 Al; its sort is unchecked against measurements", "r²SCAN": 1.69, "HSE06": 1.72, "PBEsol": 1.6}, {"member": "W(NtBu)2(NMe2)2", "note": "1s of surface O bonded to H and 2 Al, and to W of the species; its sort is unchecked against measurements", "r²SCAN": 1.14, "HSE06": 1.17, "PBEsol": 1.1}], "agreement": {"margin": 0.1, "all methods": {"on_each_member's_sign": {"agree": 4, "disagree": 0}, "on_each_pair's_order": {"agree": 5, "disagree": 0, "too_close_to_tell": 1}}, "HSE06 against r²SCAN": {"on_each_member's_sign": {"agree": 4, "disagree": 0}, "on_each_pair's_order": {"agree": 5, "disagree": 0, "too_close_to_tell": 1}, "mean_difference": 0.0275, "mean_absolute_difference_as_percent_of_the_mean_size": 3.0, "mean_absolute_difference_in_changes_between_members_as_percent_of_their_mean_size": 3.5}, "PBEsol against r²SCAN": {"on_each_member's_sign": {"agree": 4, "disagree": 0}, "on_each_pair's_order": {"agree": 5, "disagree": 0, "too_close_to_tell": 1}, "mean_difference": -0.055, "mean_absolute_difference_as_percent_of_the_mean_size": 5.1, "mean_absolute_difference_in_changes_between_members_as_percent_of_their_mean_size": 5.3}}}, {"quantity": "C 1s binding energy from the clean face's vacuum level, in eV", "methods_and_checks": ["Plane-wave PAW DFT in VASP 6.6.1, as the difference of total energies with and without a core hole, corrected on a surface for the hole's periodic images. Each functional takes the same structure, which r²SCAN+rVV10 in our DFT code relaxed, mostly from a learned potential's proposal. Each element's binding energies are tied to one measured line, so the functionals' agreement on their size shows little, and it's their changes between members that test them. The runs have a frozen core, and on our test molecules r²SCAN's 2p shifts of Al, Si, P and S were on average 6 to 7% larger than all-electron PySCF's, by up to 0.6 eV, and some metals' were off by as large a share or more. A small shift whose initial- and final-state parts nearly cancel can be off by a larger one. A member with unlike atoms of an element gives the sort that its note names. Unless the quantity names an element, that atom can be of another element from one member to the next, as the one that binds comes first. Outside metals each face has its own zero, its vacuum level, so a change of binding energy between faces includes that of their potentials, and spectra wouldn't show it as it stands. Members can differ in their site and coverage, and their own records have the known errors."], "members": [{"member": "W(CO)6", "note": "1s of C in W(CO)6 (which has no bond to the surface), bonded to O and W; its sort is unchecked against measurements", "r²SCAN": 292.55, "HSE06": 292.93, "PBEsol": 292.48}, {"member": "W(NtBu)2(NMe2)2", "note": "1s of C in W(NtBu)2(NMe2)2, bonded to 3 H and N; its sort is unchecked against measurements", "r²SCAN": 290.0, "HSE06": 290.02, "PBEsol": 289.94}], "agreement": {"margin": 0.1, "all methods": {"on_each_member's_sign": {"agree": 2, "disagree": 0}, "on_each_pair's_order": {"agree": 1, "disagree": 0}}, "HSE06 against r²SCAN": {"on_each_member's_sign": {"agree": 2, "disagree": 0}, "on_each_pair's_order": {"agree": 1, "disagree": 0}, "mean_difference": 0.2, "mean_absolute_difference_as_percent_of_the_mean_size": 0.1, "mean_absolute_difference_in_changes_between_members_as_percent_of_their_mean_size": 14.1}, "PBEsol against r²SCAN": {"on_each_member's_sign": {"agree": 2, "disagree": 0}, "on_each_pair's_order": {"agree": 1, "disagree": 0}, "mean_difference": -0.065, "mean_absolute_difference_as_percent_of_the_mean_size": 0.0, "mean_absolute_difference_in_changes_between_members_as_percent_of_their_mean_size": 0.4}}}]}